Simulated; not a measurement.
{"formula": "ErGa", "space_group": "Cmcm", "property": "optical response and colour of a metal", "method": {"name": "r²SCAN", "program": "our DFT code", "known_error": "In our tests on 21 metals, its reflectance near 633 nm missed the measured one by 4 percentage points in the median, but by 19 to 28 in copper, TiN and AuAl₂, and in an earlier test by 38 in VN."}, "notes": ["The spectrum is that of independent particles, without local fields or spin–orbit coupling. The free electrons' damping isn't calculated, but taken as 0.1 eV. The transitions between bands are smeared by 0.1 eV, and their lifetimes, which would smooth peaks and dips, are left out.", "A reflectance is a flat surface's at normal incidence, and the colour is that of its mirror reflection in daylight. They and ε are means over polarisations. The film is free-standing and has that mean ε, and the sunlight is AM1.5G. The sphere is far smaller than the wavelength, and a value for a range is a mean over photon energy.", "These are the figures of the magnetic order that is given, and can change much with that order. The plasma energy and colour can be far off if the moments are false. The 4f electrons of Er are held in the core, so every transition from or to them is missing.", "The lowest plasmon is taken as the first energy at which ε₁ rises through zero with an ε₂ under 2, or under 5 if that zero is sharp. The strongest peak of energy loss can lie far higher. Over 8 eV ε₁ often grazes zero, so the plasmon can be many eV wide, and another zero could have counted. Its energy hasn't been tested against measurement.", "The remaining notes are on the crystal's structure and ground state.", "Er is calculated as trivalent, with its 4f electrons held in the core, so their moment and levels are left out. Its PAW file is pslibrary's, regenerated with an added f projector that was set by agreement with VASP."], "caution": "The crystal's structure or ground state is in some doubt; see the notes after the results.", "values": {"unscreened_plasma_energy_of_free_electrons_eV": 3.4, "least_unscreened_plasma_energy_over_polarisations_eV": 2.78, "polarisation_of_plasmon_and_onset": "along c", "lowest_plasmon_eV": 13.83, "interband_onset_eV": null, "reflectance_percent": {"450 nm": 38, "550 nm": 46, "633 nm": 47, "650 nm": 48}, "permittivity_at_633_nm": {"ε1": 2.4, "ε2": 15}, "interband_ε2": {"0.5 eV": 28, "0.75 eV": 28, "1 eV": 25, "1.25 eV": 19, "1.5 eV": 19, "2 eV": 15, "3 eV": 9.6, "5 eV": 11}, "colour_CIELAB": {"L*": 73, "a*": -1, "b*": 7, "C*": 7}, "sunlight_absorbed_by_an_opaque_piece_percent": 50, "daylight_through_a_10_nm_film_percent": 33, "width_of_hyperbolic_range_eV": 0.0, "absorption_of_a_small_sphere_in_water_um2_per_um3": {"400 to 700 nm": 19, "700 to 1350 nm": 6.9}, "mean_interband_ε2_from_800_to_2500_nm": 24}, "structure": {"cell": {"a": 4.267, "b": 10.689, "c": 4.019}, "sites": [["Er", "4c", 0, 0.139, 0.25], ["Ga", "4c", 0, 0.4243, 0.25]], "relaxed_in": "r²SCAN", "starting_structure": "a calculated one from the Materials Project"}, "ground_state": {"method": "r²SCAN", "program": "our DFT code", "energy_above_hull_meV_per_atom": 0, "magnetic_order_without_4f_moments": "ferromagnetic"}, "notes_on_the_results": {"notes": ["The free electrons' plasma energy is 3.40 eV (3.4 along a, 2.8 along b and 3.9 along c). The plasmon is given for light polarised along c, where the crystal conducts best. That polarisation's ε₁ first rises through zero at 2.19 eV, but with an ε₂ of 7.8 that is too damped to count as a plasmon. The lowest zero that is sharp, or has little loss, is the plasmon at 13.83 eV.", "Up to 8 eV, the mean ε₂ of the transitions between bands has a local peak of 12 at 5.2 eV. For light polarised along c, the ε₂ of the transitions between bands is already over 1 at 0.3 eV, the lowest energy that is looked at, so no onset is given. A clear window, in which it stays under 1 just above the plasmon, is looked for only where the plasmon lies under 5 eV.", "At 633 nm, by axis, ε is 3.0 + 13i along a, 6.7 + 20i along b and −2.7 + 10i along c. Depending on the polarisation, it reflects 44% along a, 50% along b and 49% along c, a contrast of 6 points.", "The absorption of a small sphere of it in water has no strong, clear peak between 0.5 and 5 eV. The sphere's plasmon needs ε₁ near −3.5 and a small ε₂.", "From 0.41 eV to 2.85 eV, ε₁ is negative for one polarisation and positive for another, and that is the widest of several such stretches. But to count as hyperbolic it has to be larger in size than ε₂ in both, and no such range is 0.05 eV wide. Within that stretch it comes nearest at 2.60 eV, where ε is 2.1 + 11i along a, −4.7 + 9.9i along b and 4.0 + 7.9i along c.", "The remaining notes are on the crystal's structure and ground state.", "DFT often gives a metal weak moments, outside its 4f shells, that the real one lacks, so this one's may not be real."]}, "run_times": {"this_property": ["Our DFT code, r²SCAN single point with independent-particle optics (4 atoms, 2,304 k-points, 37 empty bands, spin-polarised): 4.5 min on 16 vCPUs (AMD EPYC)."]}}